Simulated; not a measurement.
{"formula": "Rb2TeSe4", "space_group": "C2/m", "property": "band gap under pressure", "method": {"name": "r²SCAN+rVV10, from cells of slightly less and more volume with the shape and atoms relaxed, at 0 K", "program": "dft", "known_error": "In our tests of r²SCAN on nine mostly stiff crystals without moments, the gap's dE/d ln V was on average 1.0 eV from the measured one and its dE/dP 7 meV per GPa, though a soft crystal's error per GPa can be many times that."}, "notes": ["The slopes leave out spin–orbit coupling, which can change them.", "The remaining notes are on the crystal's structure and ground state.", "Without spin–orbit coupling, a narrow gap in r²SCAN+rVV10 of a compound of Sb, Te, Hg or Tl can be too wide as well as too narrow."], "values": {"gap_slope_with_pressure_meV_per_GPa": -77.2, "gap_slope_with_log_volume_eV": 1.56, "least_direct_gap_slope_with_log_volume_eV": 1.09, "hydrostatic_bulk_modulus_GPa": 20.2}, "structure": {"cell": {"a": 10.995, "b": 8.561, "c": 5.283, "beta": 116.24}, "sites": [["Rb", "4i", 0.3235, 0, 0.6662], ["Te", "2a", 0, 0, 0], ["Se", "8j", 0.0849, 0.2373, 0.7381]], "relaxed_in": "r²SCAN+rVV10", "starting_structure": "a calculated one from the Materials Project"}, "ground_state": {"method": "r²SCAN+rVV10", "program": "dft", "energy_above_hull_meV_per_atom": 0, "band_gap_eV": 1.14, "band_gap_with_spin_orbit_eV": 1.11, "magnetic_order": "none"}, "notes_on_the_results": {"notes": ["With 2% less and more volume (steps of 0.02 in ln V), and the shape and atoms relaxed, the pressure changes by +0.43 and −0.38 GPa, which is a bulk modulus of 20.2 GPa. Each 1% of volume changes a by 0.31%, b by 0.34% and c by 0.21%, and the angles too.", "The r²SCAN+rVV10 gap changes by −33 meV when squeezed and by +29 meV when stretched, so dE/d ln V is 1.56 eV and dE/dP is −77.2 meV per GPa.", "The least direct gap changes by −24 meV when squeezed and by +20 meV when stretched, so its dE/d ln V is 1.09 eV and its dE/dP is −54.0 meV per GPa."]}, "run_times": {"this_property": ["r²SCAN+rVV10 relaxation in a fixed cell, 9 runs (7 atoms, 180 k-points): from 7 s to 26 s (both of those: 1 step) on 16 vCPUs (AMD EPYC), summing to 2.3 min.", "r²SCAN+rVV10 single point with band energies, 3 runs (7 atoms, 45 k-points): from 12 s to 15 s (both of those: bands at 53 k-points) on 4 vCPUs (AMD EPYC), summing to 40 s.", "Together these used 39 vCPU-minutes."]}}